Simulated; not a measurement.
{"material": "amorphous SiO₂/largely crystalline HfO₂ with an oxide layer of 75% Ac and 25% Lu", "family": "dipole layers between amorphous silica and largely crystalline hafnia", "design": {"dopant": "Ac", "codopant": "Lu", "share": 25}, "added_cations_1e14_per_cm2": {"Ac": 5.44, "Lu": 1.81}, "method": "Learned potentials made this structure. NEP89 quenched the two films, and PET-MAD relaxed them, and then, with every mass set to 25 u, melted the middle of the stack at 5000 K, held it at 3200 K for 4.5 ps, cooled it to 1400 K in 9 ps and then to 100 K, and relaxed it. r²SCAN at 500 eV (PAW, Γ point, dipole correction) then relaxed it for up to 12 steps, towards 0.12 eV/Å. Atoms tagged 0 stayed where the potentials put them, and those tagged 2 moved as one body. The undoped stacks' and crystalline oxides' values were calculated beforehand in the DFT code, with the same PAW files. A threshold shift is the vacuum step of a blank, which is the same stack with a layer of HfO₂, less this stack's.", "check_against_measurements": "This method missed its check: for six elements, differences between mean shifts were 0.32 V off, where 0.25 was allowed and predicting no change gives 0.44. That supports a large change's direction, and not its size. The other quantities are unchecked. No measured shift was compared for Ac. No measured shift was compared for Lu.", "limits": "There is no silicon channel, gate metal or fixed charge, and the layer was put at the interface by hand. The potentials have no explicit long-range electrostatics. PET-MAD's energies favour large dipoles more than r²SCAN's do, so it probably exaggerates differences between layers. The slab's free faces can set its gap. The melt's height is fixed by an assumed volume for each oxide, which the added thickness mostly repeats.", "note": "This is one small glass. Its step scatters from glass to glass by 0.6 to 1.2 V, depending on the layer, so only the mean of many is a prediction. A state's shares are as the DFT code divides it among the atoms, and another division would give other shares.", "zero_of_the_shifts": "The blank only adds HfO₂ to HfO₂, which should shift nothing, yet its vacuum step lies 0.26 ± 0.05 V from that of the stack with no layer, for an unknown cause. So the zero of these shifts is unsure by about that much, and those from the blank were mostly more negative than the measured ones.", "threshold_shift_of_all_cells_V": {"mean": -0.499, "standard_error": 0.071, "cells": 128, "mean_from_the_stack_with_no_layer": -0.234}, "r2SCAN": {"vacuum_step_hafnia_less_silica_eV": -1.406, "slab_gap_eV": 3.4, "highest_filled_state_shares": {"Si": 0.0, "O": 0.93, "Hf": 0.04, "Lu": 0.01, "Ac": 0.02}, "lowest_empty_state_shares": {"Si": 0.0, "O": 0.43, "Hf": 0.49, "Lu": 0.0, "Ac": 0.08}, "threshold_shift_V": -0.569, "largest_force_left_eV_per_angstrom": 0.08, "dopants": {"Ac": {"effective_coordination_number": 6.04, "oxygen_bond_angstrom": 2.555, "share_of_its_oxygens_on_Si": 0.29, "share_of_its_oxygens_on_Hf": 0.71}, "Lu": {"effective_coordination_number": 5.05, "oxygen_bond_angstrom": 2.194, "share_of_its_oxygens_on_Si": 0.27, "share_of_its_oxygens_on_Hf": 0.64}}, "Si_O_Si_bridges": 44, "oxygens_on_one_Si": 8, "O_O_bonds": 0}, "structure_from_the_learned_potentials": {"cell_angstrom": [10.5, 10.5, 30.0], "elements": "Si Si O O O Si O Si Si O O Si O O Si O O O O O O Si O O Si Si Si Si O O O Si O O O O Si O Si O O O O O Si O O O Si O O Si O Si O O Si O O O Si O Si O O O O O Si O Si O O O O Hf O Hf O Hf O O Hf O Hf Hf O O Hf O O O Hf O Hf O Hf O O O Hf O Hf O Hf Hf O Hf O O O O O O O O O O O O Hf O O O O Hf Hf O O Hf O O O Hf Hf Hf O Hf O O Hf O O O O O O O Lu O O Lu O Ac O Ac O Ac O Ac Ac Ac O O", "tags": "01101100010001111011011010111101100111011111110010010011101000001100010021211111222212222112121221111122111221211121212122121212122221222111221111111111111111111111", "positions_angstrom": [[5.265, 9.789, 6.383], [7.579, 5.75, 9.436], [3.567, 6.441, 11.865], [4.364, 3.748, 6.788], [8.578, 5.113, 10.542], [3.97, 4.874, 11.855], [2.082, 4.79, 7.438], [4.171, 7.804, 8.396], [0.012, 1.104, 7.11], [2.769, 9.152, 11.953], [4.382, 6.175, 8.116], [0.307, 8.926, 6.118], [2.952, 1.602, 7.593], [9.354, 1.571, 13.244], [9.213, 9.098, 11.285], [7.956, 3.809, 13.074], [5.221, 4.433, 12.837], [5.263, 8.869, 7.76], [9.867, 2.764, 10.962], [9.271, 0.193, 10.974], [6.665, 4.502, 8.909], [6.737, 7.568, 11.764], [1.784, 2.932, 9.33], [0.81, 10.486, 6.222], [10.055, 1.352, 11.754], [8.231, 9.89, 6.355], [3.811, 8.008, 11.501], [1.144, 4.895, 12.831], [7.184, 6.573, 12.945], [10.223, 8.598, 12.375], [0.596, 0.721, 8.608], [6.459, 3.29, 12.677], [9.055, 2.99, 15.396], [3.448, 6.298, 5.747], [4.139, 8.991, 5.457], [0.186, 3.774, 13.527], [2.577, 0.311, 11.791], [6.472, 2.937, 11.085], [2.056, 1.378, 8.926], [8.702, 7.653, 14.9], [9.346, 8.235, 9.927], [5.298, 8.284, 12.133], [6.667, 6.798, 10.339], [5.091, 7.889, 17.626], [9.976, 4.314, 10.464], [1.068, 0.888, 12.015], [1.498, 8.148, 5.327], [10.365, 4.466, 8.915], [9.228, 3.121, 13.808], [6.758, 9.815, 5.697], [2.825, 8.132, 7.538], [5.699, 3.524, 9.785], [8.307, 6.558, 8.208], [2.994, 7.885, 5.93], [3.962, 8.114, 9.922], [2.818, 0.639, 10.174], [7.376, 6.74, 14.565], [8.932, 0.849, 6.747], [0.824, 9.758, 14.948], [9.318, 9.075, 5.429], [3.603, 5.219, 7.008], [0.397, 2.699, 6.999], [4.455, 2.186, 7.394], [5.073, 0.924, 6.557], [4.376, 4.311, 10.392], [2.663, 4.181, 12.604], [5.297, 2.321, 8.793], [10.45, 8.149, 7.537], [1.056, 3.74, 8.108], [7.655, 8.899, 11.807], [9.045, 8.014, 8.366], [8.076, 9.159, 7.788], [2.159, 5.722, 24.613], [4.534, 5.237, 15.938], [9.155, 5.722, 24.61], [1.076, 5.724, 17.358], [8.953, 6.638, 20.205], [3.869, 6.07, 20.556], [6.399, 3.072, 16.802], [7.32, 0.357, 20.398], [9.148, 2.912, 24.669], [2.154, 0.471, 24.619], [0.406, 1.763, 24.247], [0.41, 0.51, 22.663], [10.123, 2.355, 19.689], [9.162, 9.601, 23.15], [9.16, 0.473, 24.621], [0.405, 3.236, 22.861], [3.907, 7.012, 24.245], [5.695, 9.812, 21.106], [2.417, 9.52, 17.454], [5.657, 8.162, 24.672], [7.233, 5.657, 20.425], [5.652, 0.471, 24.606], [0.248, 5.506, 20.432], [7.415, 0.504, 22.663], [2.158, 4.349, 23.142], [9.321, 0.604, 20.377], [4.338, 0.178, 18.907], [3.746, 5.358, 18.749], [4.912, 8.876, 19.406], [9.765, 9.117, 17.591], [9.152, 4.347, 23.143], [7.393, 5.758, 22.663], [5.13, 4.454, 17.629], [2.621, 10.196, 15.707], [6.435, 1.848, 19.637], [5.65, 4.351, 23.146], [2.159, 2.914, 24.67], [9.277, 4.072, 20.908], [2.157, 8.164, 24.671], [9.628, 5.674, 17.022], [1.776, 2.042, 19.924], [8.843, 2.765, 18.221], [7.412, 8.482, 22.86], [3.276, 7.979, 20.198], [5.652, 5.72, 24.624], [0.954, 6.813, 19.093], [3.895, 0.502, 22.658], [3.5, 0.942, 12.947], [5.658, 9.593, 23.142], [5.65, 2.912, 24.67], [2.182, 4.925, 21.067], [3.908, 8.478, 22.852], [6.942, 9.683, 18.831], [3.902, 1.762, 24.239], [8.231, 4.135, 16.897], [3.904, 3.226, 22.845], [5.505, 4.489, 20.994], [7.406, 7.011, 24.247], [0.41, 8.482, 22.85], [0.412, 5.759, 22.658], [7.4, 3.232, 22.851], [1.966, 2.593, 17.792], [0.41, 7.015, 24.241], [2.159, 9.6, 23.144], [3.911, 5.755, 22.661], [4.134, 7.257, 16.03], [0.402, 1.251, 18.072], [5.833, 7.04, 20.285], [7.403, 1.765, 24.241], [9.162, 8.162, 24.673], [4.019, 2.736, 17.987], [6.962, 5.209, 18.392], [3.819, 8.814, 14.804], [1.267, 6.165, 13.731], [7.254, 10.466, 16.102], [7.439, 5.403, 15.437], [0.218, 7.895, 14.214], [2.138, 7.018, 16.3], [5.992, 2.111, 13.635], [5.875, 1.034, 17.474], [1.945, 4.132, 16.539], [0.948, 9.33, 19.149], [6.134, 7.638, 15.127], [5.861, 10.151, 14.125], [0.671, 4.142, 18.881], [4.108, 2.023, 20.478], [1.995, 1.629, 15.969], [3.72, 2.893, 14.708], [9.625, 0.582, 16.136], [7.875, 7.84, 17.426], [0.565, 5.115, 11.341], [4.519, 0.784, 15.755]]}, "structure_after_r2SCAN": {"cell_angstrom": [10.5, 10.5, 30.0], "elements": "Si Si O O O Si O Si Si O O Si O O Si O O O O O O Si O O Si Si Si Si O O O Si O O O O Si O Si O O O O O Si O O O Si O O Si O Si O O Si O O O Si O Si O O O O O Si O Si O O O O Hf O Hf O Hf O O Hf O Hf Hf O O Hf O O O Hf O Hf O Hf O O O Hf O Hf O Hf Hf O Hf O O O O O O O O O O O O Hf O O O O Hf Hf O O Hf O O O Hf Hf Hf O Hf O O Hf O O O O O O O Lu O O Lu O Ac O Ac O Ac O Ac Ac Ac O O", "tags": "01101100010001111011011010111101100111011111110010010011101000001100010021211111222212222112121221111122111221211121212122121212122221222111221111111111111111111111", "positions_angstrom": [[5.265, 9.789, 6.383], [7.566, 5.759, 9.438], [3.534, 6.448, 11.803], [4.364, 3.748, 6.788], [8.575, 5.14, 10.538], [3.945, 4.887, 11.826], [2.082, 4.79, 7.438], [4.171, 7.804, 8.396], [0.012, 1.104, 7.11], [2.702, 9.15, 11.913], [4.382, 6.175, 8.116], [0.307, 8.926, 6.118], [2.952, 1.602, 7.593], [9.363, 1.652, 13.252], [9.193, 9.11, 11.292], [7.948, 3.88, 13.044], [5.211, 4.494, 12.802], [5.263, 8.869, 7.76], [9.862, 2.784, 10.951], [9.254, 0.214, 11.007], [6.665, 4.502, 8.909], [6.692, 7.597, 11.733], [1.792, 2.933, 9.319], [0.81, 10.486, 6.222], [10.048, 1.385, 11.765], [8.231, 9.89, 6.355], [3.764, 8.023, 11.482], [1.14, 4.95, 12.8], [7.121, 6.597, 12.912], [10.173, 8.604, 12.406], [0.596, 0.721, 8.608], [6.45, 3.351, 12.673], [9.001, 3.085, 15.396], [3.448, 6.298, 5.747], [4.139, 8.991, 5.457], [0.146, 3.886, 13.528], [2.563, 0.318, 11.784], [6.464, 2.955, 11.088], [2.056, 1.378, 8.926], [8.615, 7.704, 14.849], [9.356, 8.264, 9.919], [5.25, 8.306, 12.106], [6.634, 6.811, 10.311], [4.982, 8.009, 17.63], [9.969, 4.332, 10.462], [1.064, 0.92, 12.006], [1.498, 8.148, 5.327], [10.365, 4.466, 8.915], [9.206, 3.205, 13.811], [6.758, 9.815, 5.697], [2.825, 8.132, 7.538], [5.693, 3.529, 9.786], [8.307, 6.558, 8.208], [2.994, 7.885, 5.93], [3.945, 8.149, 9.905], [2.817, 0.644, 10.166], [7.291, 6.788, 14.532], [8.932, 0.849, 6.747], [0.788, 9.83, 14.899], [9.318, 9.075, 5.429], [3.603, 5.219, 7.008], [0.397, 2.699, 6.999], [4.455, 2.186, 7.394], [5.073, 0.924, 6.557], [4.355, 4.305, 10.368], [2.646, 4.204, 12.59], [5.297, 2.321, 8.793], [10.45, 8.149, 7.537], [1.056, 3.74, 8.108], [7.619, 8.915, 11.75], [9.045, 8.014, 8.366], [8.076, 9.159, 7.788], [2.122, 5.883, 24.645], [4.449, 5.345, 15.971], [9.118, 5.882, 24.641], [0.979, 5.829, 17.378], [8.914, 6.723, 20.273], [3.834, 6.209, 20.582], [6.302, 3.172, 16.795], [7.243, 0.478, 20.41], [9.111, 3.073, 24.701], [2.117, 0.632, 24.651], [0.369, 1.924, 24.279], [0.373, 0.67, 22.695], [10.035, 2.468, 19.679], [9.125, 9.762, 23.181], [9.123, 0.634, 24.652], [0.368, 3.397, 22.892], [3.87, 7.172, 24.277], [5.624, 9.963, 21.141], [2.377, 9.609, 17.405], [5.62, 8.322, 24.704], [7.184, 5.781, 20.416], [5.616, 0.632, 24.637], [0.211, 5.607, 20.447], [7.378, 0.665, 22.695], [2.121, 4.51, 23.174], [9.25, 0.709, 20.407], [4.244, 0.292, 18.917], [3.712, 5.488, 18.79], [4.847, 9.006, 19.42], [9.701, 9.2, 17.546], [9.116, 4.508, 23.175], [7.356, 5.919, 22.695], [5.06, 4.564, 17.652], [2.573, 10.298, 15.667], [6.353, 1.964, 19.655], [5.613, 4.512, 23.178], [2.122, 3.074, 24.702], [9.244, 4.175, 20.966], [2.12, 8.324, 24.703], [9.547, 5.76, 17.006], [1.684, 2.079, 19.879], [8.727, 2.933, 18.277], [7.375, 8.643, 22.892], [3.228, 8.114, 20.25], [5.615, 5.88, 24.656], [0.922, 6.907, 19.123], [3.858, 0.663, 22.69], [3.517, 0.924, 12.919], [5.621, 9.754, 23.174], [5.613, 3.072, 24.702], [2.156, 5.024, 21.106], [3.871, 8.639, 22.884], [6.847, 9.797, 18.862], [3.865, 1.923, 24.271], [8.146, 4.237, 16.886], [3.867, 3.387, 22.876], [5.47, 4.643, 21.041], [7.369, 7.172, 24.279], [0.373, 8.643, 22.882], [0.375, 5.92, 22.69], [7.363, 3.392, 22.882], [1.87, 2.67, 17.752], [0.373, 7.176, 24.273], [2.122, 9.76, 23.176], [3.874, 5.916, 22.693], [4.028, 7.359, 16.038], [0.257, 1.397, 18.017], [5.793, 7.175, 20.285], [7.366, 1.926, 24.273], [9.125, 8.322, 24.704], [3.925, 2.859, 17.97], [6.89, 5.336, 18.39], [3.734, 8.878, 14.779], [1.282, 6.256, 13.643], [7.164, 10.477, 16.136], [7.352, 5.445, 15.394], [0.188, 7.922, 14.283], [2.014, 7.094, 16.256], [5.997, 2.191, 13.657], [5.794, 1.123, 17.472], [1.848, 4.241, 16.566], [0.874, 9.474, 19.118], [6.039, 7.672, 15.102], [5.784, 10.195, 14.087], [0.595, 4.243, 18.916], [4.006, 2.159, 20.494], [1.945, 1.73, 15.944], [3.76, 3.007, 14.758], [9.56, 0.644, 16.059], [7.724, 7.997, 17.346], [0.576, 5.141, 11.301], [4.462, 0.858, 15.754]]}, "run_times": ["melt and quench of 2 cells with the learned potential PET-MAD, 64 runs (164 atoms): 3,224 to 7,169 s each on 4 vCPUs (AMD EPYC, Intel Xeon).", "r²SCAN relaxation, 128 runs (164 atoms): 343 to 2,541 s each on 16 vCPUs (AMD EPYC, Intel Xeon).", "HSE06 single point, 4 runs (164 atoms): 760 to 2,092 s each on 16 vCPUs (AMD EPYC, Intel Xeon)."]}